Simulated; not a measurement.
{"formula": "Sr3H5Br", "space_group": "Cmcm", "property": "effective masses", "method": {"name": "r²SCAN without spin–orbit coupling or phonons, as the bare bands' conductivity masses, averaged over each edge's carriers at 300 K", "program": "The DFT code and BoltzTraP2 26.3.1", "known_error": "In our tests against HSE06 with spin–orbit coupling, r²SCAN's mean masses were 8% off for the electrons of 12 semiconductors and 13% off for the holes of nine, which were mostly too light."}, "notes": ["A carrier's mass is the harmonic mean over directions.", "The distance to the next band is the least at one k-point, among the states within 0.1 eV of the edge.", "Coordinates of k are in the reciprocal axes of the conventional cell.", "The remaining notes are on the crystal's structure and ground state.", "The gap in r²SCAN is typically 20 to 30% too narrow, by our tests."], "structure": {"cell": {"a": 4.023, "b": 13.23, "c": 11.702}, "sites": [["Sr", "4c", 0, 0.0885, 0.25], ["Sr", "8f", 0, 0.3761, 0.0405], ["H", "4a", 0, 0, 0], ["H", "8f", 0, 0.1926, 0.0661], ["H", "8f", 0, 0.4578, 0.6421], ["Br", "4c", 0, 0.8318, 0.25]], "relaxed_in": "r²SCAN", "starting_structure": "a calculated one from the Alexandria database"}, "values": {"electron_mass_mₑ": 0.79, "electron_masses_by_direction_mₑ": {"along b": 0.62, "along c": 0.89, "along a": 0.93}, "electron_density_of_states_mass_mₑ": 1.2, "effective_density_of_conduction_states_at_300_K_per_cm3": 3.4e+19, "conduction_bottom_at": "near k = (0.53, 0, 0)", "distance_to_the_next_conduction_band_eV": 0.46, "hole_mass_mₑ": 0.88, "hole_masses_by_direction_mₑ": {"along a": 0.6, "along c": 0.61, "along b": 8.8}, "hole_density_of_states_mass_mₑ": 1.3, "effective_density_of_valence_states_at_300_K_per_cm3": 3.7e+19, "valence_top_at": "zone-boundary point k = (0, 1, 0)", "distance_to_the_next_valence_band_eV": 0.61}, "ground_state": {"method": "r²SCAN", "program": "dft", "energy_above_hull_meV_per_atom": 22, "magnetic_order": "none"}, "run_times": {"this_property": ["r²SCAN single point with band energies, 5 runs (18 atoms, 40 k-points): from 5 s (bands at 40 k-points) to 17 s (bands at 320 k-points) on 16 vCPUs (AMD EPYC), summing to 59 s.", "r²SCAN single point with band energies (18 atoms, 40 k-points, bands at 12 k-points): 8 s on 4 vCPUs (AMD EPYC).", "BoltzTraP2, band interpolation and Boltzmann transport (18 atoms, 4 bands, 483 irreducible k-points): 15 s on 4 vCPUs (Intel Xeon).", "Together these used 17 vCPU-minutes."]}}